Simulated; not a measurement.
{"material": "amorphous BTaO₄ on GaN", "family": "amorphous insulators on GaN and silicon carbide", "design": {"channel": "GaN", "host": "Ta", "guest": "B", "share": 0.5, "nitrogen": 0}, "what": "one periodic stack of amorphous BTaO₄ and GaN(0001), with two interfaces", "formula": "Ga120Ta19B19H18N120O85", "method": "Quenched from the melt with the learned potential PET-MAD, and partly relaxed in r²SCAN with the channel's inner planes held. The barriers use this stack's line-up, HSE06 edges for the channel, and dielectric-dependent PBE0 edges for the vibrating glass. The channel is two mirrored halves, whose backs are capped with hydrogen and face each other across a gap.", "check_against_measurements": {"summary": "Barriers for holes were compared with 18 photoemission values from three groups, mostly of simple oxides on GaN. A change of insulator within one group's values was 0.63 eV off, against 1.03 eV for predicting no change, but among the metal oxides alone it was hardly better than predicting no change. Barriers for electrons failed the same check (1.6 eV off, no better than no change), and oxynitrides, the interface's own dipole and the other properties are unchecked.", "properties": {"barrier for holes": {"bar": "missed, with an error in a change of 0.63 eV, where 0.5 was allowed and predicting no change gives 1.03", "least_change_taken_as_resolved": "0.65 eV"}}, "failed": {"barrier for electrons": "an error in a change of 1.63 eV, against a bar of 0.50 and 1.60 for predicting no change"}}, "known_limit": "Against 12 measured cases on GaN and SiC, ten of this method's conduction edges were within about 0.8 eV, as often high as low. MgO's was about 3 eV too low, and that of an oxide of Al and Ti 1.5 eV too high. So a change in the barrier for electrons between insulators was no better than predicting none.", "caveats": ["By our own rule, a cell is partly crystallised if its cations' strongest Bragg peak is over half a perfect crystal's. Glassy ones have 0.15 to 0.4 of it, and some lie between.", "The hybrid's gaps of these glasses can miss those of real films by about 2 eV either way. Silica's is 9.9 eV against a measured 8.9 (Afanas'ev and Stesmans, 2000), and MgO's barriers on GaN are 2.3 eV for holes and 0.1 for electrons, against a measured 1.2 and 2.8 (Supardan and colleagues, 2019)."], "against_photoemission": "This very pair wasn't compared. In the check's Ta₂O₅ on GaN, the insulator's conduction edge over the channel's valence edge is 0.78 eV above one group's measured value, and the barrier for holes is 0.44 eV above one group's measured value. This design may miss by another amount.", "quench_ps": 13.8, "partly_crystallised": false, "strongest_bragg_peak_of_the_cations": 0.157, "barriers_ev": {"electrons": 1.389, "holes": 1.977}, "r2scan_gap_at_one_k_point_ev": 2.426, "largest_force_left_ev_angstrom": 0.083, "structure_from_learned_potential": {"lattice_angstrom": [[9.567, 5.524, 0.0], [-9.567, 5.524, 0.0], [0.0, 0.0, 45.824]], "sites_fractional": [["Ga", 0.0023, 0.5054, 0.6118], ["Ga", 0.1697, 0.8394, 0.6104], ["Ga", 0.0008, 0.9999, 0.6107], ["Ga", 0.1716, 0.3373, 0.6101], ["Ga", 0.3353, 0.6719, 0.61], ["Ga", 0.3345, 0.1645, 0.6134], ["Ga", 0.5003, 0.4998, 0.6116], ["Ga", 0.6658, 0.8321, 0.6162], ["Ga", 0.5067, 0.004, 0.6137], ["Ga", 0.6718, 0.3361, 0.6135], ["Ga", 0.8361, 0.6708, 0.6097], ["Ga", 0.8383, 0.172, 0.6113], ["N", 0.168, 0.6715, 0.5977], ["N", 0.3411, 0.0027, 0.5981], ["N", 0.1694, 0.1669, 0.5978], ["N", 0.3357, 0.5032, 0.5971], ["N", 0.5064, 0.8389, 0.5985], ["N", 0.502, 0.3324, 0.5998], ["N", 0.6662, 0.6685, 0.5985], ["N", 0.8309, 0.9987, 0.5994], ["N", 0.6717, 0.1712, 0.5986], ["N", 0.8345, 0.5023, 0.5979], ["N", 0.003, 0.8375, 0.5962], ["N", 0.0042, 0.3397, 0.5977], ["Ga", 0.1667, 0.6673, 0.5553], ["Ga", 0.3351, 0.0007, 0.5559], ["Ga", 0.1674, 0.1662, 0.5555], ["Ga", 0.3338, 0.5004, 0.5551], ["Ga", 0.5022, 0.8352, 0.5562], ["Ga", 0.5003, 0.3328, 0.5564], ["Ga", 0.6662, 0.6677, 0.556], ["Ga", 0.8319, 0.9987, 0.5563], ["Ga", 0.6668, 0.1671, 0.556], ["Ga", 0.8332, 0.4998, 0.5556], ["Ga", 0.0006, 0.8341, 0.5546], ["Ga", 0.0005, 0.3344, 0.5554], ["N", 0.0, 0.5, 0.5416], ["N", 0.1667, 0.8333, 0.5416], ["N", 0.0, 0.0, 0.5416], ["N", 0.1667, 0.3333, 0.5416], ["N", 0.3333, 0.6667, 0.5416], ["N", 0.3333, 0.1667, 0.5416], ["N", 0.5, 0.5, 0.5416], ["N", 0.6667, 0.8333, 0.5416], ["N", 0.5, 0.0, 0.5416], ["N", 0.6667, 0.3333, 0.5416], ["N", 0.8333, 0.6667, 0.5416], ["N", 0.8333, 0.1667, 0.5416], ["Ga", 0.0, 0.5, 0.4989], ["Ga", 0.1667, 0.8333, 0.4989], ["Ga", 0.0, 0.0, 0.4989], ["Ga", 0.1667, 0.3333, 0.4989], ["Ga", 0.3333, 0.6667, 0.4989], ["Ga", 0.3333, 0.1667, 0.4989], ["Ga", 0.5, 0.5, 0.4989], ["Ga", 0.6667, 0.8333, 0.4989], ["Ga", 0.5, 0.0, 0.4989], ["Ga", 0.6667, 0.3333, 0.4989], ["Ga", 0.8333, 0.6667, 0.4989], ["Ga", 0.8333, 0.1667, 0.4989], ["N", 0.1667, 0.6667, 0.485], ["N", 0.3333, 1.0, 0.485], ["N", 0.1667, 0.1667, 0.485], ["N", 0.3333, 0.5, 0.485], ["N", 0.5, 0.8333, 0.485], ["N", 0.5, 0.3333, 0.485], ["N", 0.6667, 0.6667, 0.485], ["N", 0.8333, 1.0, 0.485], ["N", 0.6667, 0.1667, 0.485], ["N", 0.8333, 0.5, 0.485], ["N", 0.0, 0.8333, 0.485], ["N", 1.0, 0.3333, 0.485], ["Ga", 0.1667, 0.6667, 0.4423], ["Ga", 0.3333, 1.0, 0.4423], ["Ga", 0.1667, 0.1667, 0.4423], ["Ga", 0.3333, 0.5, 0.4423], ["Ga", 0.5, 0.8333, 0.4423], ["Ga", 0.5, 0.3333, 0.4423], ["Ga", 0.6667, 0.6667, 0.4423], ["Ga", 0.8333, 1.0, 0.4423], ["Ga", 0.6667, 0.1667, 0.4423], ["Ga", 0.8333, 0.5, 0.4423], ["Ga", 0.0, 0.8333, 0.4423], ["Ga", 1.0, 0.3333, 0.4423], ["N", 0.0, 0.5, 0.4283], ["N", 0.1667, 0.8333, 0.4283], ["N", 0.0, 0.0, 0.4283], ["N", 0.1667, 0.3333, 0.4283], ["N", 0.3333, 0.6667, 0.4283], ["N", 0.3333, 0.1667, 0.4283], ["N", 0.5, 0.5, 0.4283], ["N", 0.6667, 0.8333, 0.4283], ["N", 0.5, 0.0, 0.4283], ["N", 0.6667, 0.3333, 0.4283], ["N", 0.8333, 0.6667, 0.4283], ["N", 0.8333, 0.1667, 0.4283], ["Ga", 0.0, 0.5, 0.3856], ["Ga", 0.1667, 0.8333, 0.3856], ["Ga", 0.0, 0.0, 0.3856], ["Ga", 0.1667, 0.3333, 0.3856], ["Ga", 0.3333, 0.6667, 0.3856], ["Ga", 0.3333, 0.1667, 0.3856], ["Ga", 0.5, 0.5, 0.3856], ["Ga", 0.6667, 0.8333, 0.3856], ["Ga", 0.5, 0.0, 0.3856], ["Ga", 0.6667, 0.3333, 0.3856], ["Ga", 0.8333, 0.6667, 0.3856], ["Ga", 0.8333, 0.1667, 0.3856], ["N", 0.1667, 0.6667, 0.3716], ["N", 0.3333, 1.0, 0.3716], ["N", 0.1667, 0.1667, 0.3716], ["N", 0.3333, 0.5, 0.3716], ["N", 0.5, 0.8333, 0.3716], ["N", 0.5, 0.3333, 0.3716], ["N", 0.6667, 0.6667, 0.3716], ["N", 0.8333, 1.0, 0.3716], ["N", 0.6667, 0.1667, 0.3716], ["N", 0.8333, 0.5, 0.3716], ["N", 0.0, 0.8333, 0.3716], ["N", 1.0, 0.3333, 0.3716], ["H", 0.3333, 1.0, 0.3494], ["H", 0.1667, 0.1667, 0.3494], ["H", 0.3333, 0.5, 0.3494], ["H", 0.5, 0.8333, 0.3494], ["H", 0.6667, 0.6667, 0.3494], ["H", 0.6667, 0.1667, 0.3494], ["H", 0.8333, 0.5, 0.3494], ["H", 0.0, 0.8333, 0.3494], ["H", 1.0, 0.3333, 0.3494], ["Ga", 0.9946, 0.4977, 1.0], ["Ga", 0.1699, 0.8338, 0.9995], ["Ga", 0.9934, 0.0002, 0.9987], ["Ga", 0.1613, 0.3322, 0.9953], ["Ga", 0.3334, 0.6677, 0.0006], ["Ga", 0.3377, 0.1667, 0.9997], ["Ga", 0.493, 0.4963, 0.9996], ["Ga", 0.6595, 0.8334, 0.0035], ["Ga", 0.5019, 0.0021, 0.0042], ["Ga", 0.6635, 0.3376, 0.0036], ["Ga", 0.826, 0.6664, 0.9984], ["Ga", 0.8296, 0.1741, 0.9991], ["N", 0.1635, 0.6644, 0.013], ["N", 0.3309, 0.9999, 0.0152], ["N", 0.1657, 0.1658, 0.0106], ["N", 0.3252, 0.4953, 0.013], ["N", 0.495, 0.8323, 0.0167], ["N", 0.4937, 0.3336, 0.0156], ["N", 0.6601, 0.6641, 0.0144], ["N", 0.8289, 0.0044, 0.0135], ["N", 0.6664, 0.1717, 0.0159], ["N", 0.8317, 0.5059, 0.0145], ["N", 0.9989, 0.8337, 0.0117], ["N", 0.0007, 0.3336, 0.0136], ["Ga", 0.1664, 0.6662, 0.0561], ["Ga", 0.3325, 0.0002, 0.0572], ["Ga", 0.1669, 0.1675, 0.055], ["Ga", 0.3316, 0.4983, 0.0557], ["Ga", 0.499, 0.8325, 0.0581], ["Ga", 0.4986, 0.3333, 0.0573], ["Ga", 0.6657, 0.665, 0.0567], ["Ga", 0.8333, 0.0016, 0.0564], ["Ga", 0.6677, 0.1676, 0.0576], ["Ga", 0.8338, 0.5016, 0.0568], ["Ga", 0.9999, 0.8333, 0.0555], ["Ga", 0.0011, 0.3334, 0.0559], ["N", 0.0, 0.5, 0.0706], ["N", 0.1667, 0.8333, 0.0706], ["N", 0.0, 0.0, 0.0706], ["N", 0.1667, 0.3333, 0.0706], ["N", 0.3333, 0.6667, 0.0706], ["N", 0.3333, 0.1667, 0.0706], ["N", 0.5, 0.5, 0.0706], ["N", 0.6667, 0.8333, 0.0706], ["N", 0.5, 0.0, 0.0706], ["N", 0.6667, 0.3333, 0.0706], ["N", 0.8333, 0.6667, 0.0706], ["N", 0.8333, 0.1667, 0.0706], ["Ga", 0.0, 0.5, 0.1134], ["Ga", 0.1667, 0.8333, 0.1134], ["Ga", 0.0, 0.0, 0.1134], ["Ga", 0.1667, 0.3333, 0.1134], ["Ga", 0.3333, 0.6667, 0.1134], ["Ga", 0.3333, 0.1667, 0.1134], ["Ga", 0.5, 0.5, 0.1134], ["Ga", 0.6667, 0.8333, 0.1134], ["Ga", 0.5, 0.0, 0.1134], ["Ga", 0.6667, 0.3333, 0.1134], ["Ga", 0.8333, 0.6667, 0.1134], ["Ga", 0.8333, 0.1667, 0.1134], ["N", 0.1667, 0.6667, 0.1273], ["N", 0.3333, 1.0, 0.1273], ["N", 0.1667, 0.1667, 0.1273], ["N", 0.3333, 0.5, 0.1273], ["N", 0.5, 0.8333, 0.1273], ["N", 0.5, 0.3333, 0.1273], ["N", 0.6667, 0.6667, 0.1273], ["N", 0.8333, 1.0, 0.1273], ["N", 0.6667, 0.1667, 0.1273], ["N", 0.8333, 0.5, 0.1273], ["N", 0.0, 0.8333, 0.1273], ["N", 1.0, 0.3333, 0.1273], ["Ga", 0.1667, 0.6667, 0.17], ["Ga", 0.3333, 1.0, 0.17], ["Ga", 0.1667, 0.1667, 0.17], ["Ga", 0.3333, 0.5, 0.17], ["Ga", 0.5, 0.8333, 0.17], ["Ga", 0.5, 0.3333, 0.17], ["Ga", 0.6667, 0.6667, 0.17], ["Ga", 0.8333, 1.0, 0.17], ["Ga", 0.6667, 0.1667, 0.17], ["Ga", 0.8333, 0.5, 0.17], ["Ga", 0.0, 0.8333, 0.17], ["Ga", 1.0, 0.3333, 0.17], ["N", 0.0, 0.5, 0.184], ["N", 0.1667, 0.8333, 0.184], ["N", 0.0, 0.0, 0.184], ["N", 0.1667, 0.3333, 0.184], ["N", 0.3333, 0.6667, 0.184], ["N", 0.3333, 0.1667, 0.184], ["N", 0.5, 0.5, 0.184], ["N", 0.6667, 0.8333, 0.184], ["N", 0.5, 0.0, 0.184], ["N", 0.6667, 0.3333, 0.184], ["N", 0.8333, 0.6667, 0.184], ["N", 0.8333, 0.1667, 0.184], ["Ga", 0.0, 0.5, 0.2267], ["Ga", 0.1667, 0.8333, 0.2267], ["Ga", 0.0, 0.0, 0.2267], ["Ga", 0.1667, 0.3333, 0.2267], ["Ga", 0.3333, 0.6667, 0.2267], ["Ga", 0.3333, 0.1667, 0.2267], ["Ga", 0.5, 0.5, 0.2267], ["Ga", 0.6667, 0.8333, 0.2267], ["Ga", 0.5, 0.0, 0.2267], ["Ga", 0.6667, 0.3333, 0.2267], ["Ga", 0.8333, 0.6667, 0.2267], ["Ga", 0.8333, 0.1667, 0.2267], ["N", 0.1667, 0.6667, 0.2407], ["N", 0.3333, 1.0, 0.2407], ["N", 0.1667, 0.1667, 0.2407], ["N", 0.3333, 0.5, 0.2407], ["N", 0.5, 0.8333, 0.2407], ["N", 0.5, 0.3333, 0.2407], ["N", 0.6667, 0.6667, 0.2407], ["N", 0.8333, 1.0, 0.2407], ["N", 0.6667, 0.1667, 0.2407], ["N", 0.8333, 0.5, 0.2407], ["N", 0.0, 0.8333, 0.2407], ["N", 1.0, 0.3333, 0.2407], ["H", 0.3333, 1.0, 0.2629], ["H", 0.1667, 0.1667, 0.2629], ["H", 0.3333, 0.5, 0.2629], ["H", 0.5, 0.8333, 0.2629], ["H", 0.6667, 0.6667, 0.2629], ["H", 0.6667, 0.1667, 0.2629], ["H", 0.8333, 0.5, 0.2629], ["H", 0.0, 0.8333, 0.2629], ["H", 1.0, 0.3333, 0.2629], ["B", 0.4725, 0.4986, 0.9332], ["B", 0.0368, 0.1331, 0.8816], ["O", 0.1292, 0.0709, 0.8231], ["O", 0.2075, 0.9613, 0.7649], ["O", 0.8151, 0.1632, 0.8235], ["O", 0.8571, 0.4881, 0.7441], ["O", 0.6926, 0.8575, 0.8529], ["O", 0.5619, 0.3433, 0.805], ["O", 0.6802, 0.1877, 0.8848], ["O", 0.8336, 0.5295, 0.8055], ["Ta", 0.3055, 0.5464, 0.8416], ["Ta", 0.3801, 0.9662, 0.9384], ["O", 0.7403, 0.6501, 0.8436], ["O", 0.4571, 0.4527, 0.9608], ["O", 0.0463, 0.4609, 0.7271], ["O", 0.155, 0.9864, 0.6908], ["O", 0.4004, 0.094, 0.8111], ["O", 0.9511, 0.1232, 0.8588], ["O", 0.6388, 0.8023, 0.6569], ["Ta", 0.6601, 0.7442, 0.8196], ["O", 0.6367, 0.5111, 0.7568], ["B", 0.1106, 0.003, 0.848], ["O", 0.225, 0.8475, 0.9605], ["O", 0.8451, 0.1956, 0.754], ["O", 0.8401, 0.8167, 0.7019], ["O", 0.9919, 0.0073, 0.6523], ["Ta", 0.9615, 0.1252, 0.7403], ["O", 0.5344, 0.0305, 0.6529], ["O", 0.6067, 0.2269, 0.8402], ["Ta", 0.75, 0.0676, 0.7865], ["B", 0.5318, 0.2453, 0.9509], ["O", 0.3519, 0.6837, 0.6494], ["O", 0.8767, 0.1918, 0.6511], ["O", 0.7772, 0.7357, 0.7899], ["O", 0.1317, 0.302, 0.9553], ["O", 0.8212, 0.2197, 0.9607], ["B", 0.9226, 0.4536, 0.7245], ["O", 0.637, 0.8799, 0.7981], ["O", 0.1586, 0.8802, 0.6493], ["Ta", 0.5673, 0.8647, 0.8818], ["O", 0.1584, 0.5577, 0.862], ["O", 0.4824, 0.5906, 0.8189], ["O", 0.9864, 0.7702, 0.755], ["O", 0.4846, 0.5048, 0.6516], ["Ta", 0.2176, 0.4512, 0.7311], ["O", 0.8116, 0.3496, 0.9206], ["O", 0.52, 0.9994, 0.9649], ["B", 0.4473, 0.4156, 0.8802], ["O", 0.8461, 0.4946, 0.8686], ["O", 0.3564, 0.8294, 0.7735], ["O", 0.7117, 0.3608, 0.6527], ["Ta", 0.7001, 0.8761, 0.7092], ["O", 0.1043, 0.0571, 0.8753], ["O", 0.8632, 0.7137, 0.6482], ["O", 0.0661, 0.6743, 0.9003], ["O", 0.709, 0.9007, 0.9098], ["Ta", 0.0062, 0.48, 0.8869], ["B", 0.6046, 0.1308, 0.8601], ["B", 0.8977, 0.2034, 0.8482], ["O", 0.5181, 0.6398, 0.9273], ["O", 0.6409, 0.3472, 0.9642], ["B", 0.7391, 0.3164, 0.6773], ["O", 0.1658, 0.3154, 0.6499], ["O", 0.3956, 0.1552, 0.9602], ["O", 0.9503, 0.4753, 0.9612], ["B", 0.0911, 0.3021, 0.9278], ["O", 0.0132, 0.5349, 0.6511], ["O", 0.343, 0.4231, 0.8657], ["Ta", 0.1306, 0.2193, 0.8007], ["O", 0.4526, 0.1837, 0.7492], ["O", 0.3645, 0.3954, 0.7369], ["O", 0.0963, 0.2584, 0.7091], ["O", 0.3776, 0.6772, 0.9617], ["O", 0.673, 0.1927, 0.6909], ["O", 0.5887, 0.9559, 0.6976], ["Ta", 0.4629, 0.6371, 0.6714], ["B", 0.075, 0.9115, 0.7544], ["O", 0.546, 0.9938, 0.8557], ["Ta", 0.4623, 0.3481, 0.7624], ["B", 0.6833, 0.2473, 0.9105], ["Ta", 0.0156, 0.176, 0.6699], ["O", 0.5538, 0.6914, 0.71], ["O", 0.444, 0.8845, 0.9107], ["B", 0.2236, 0.0098, 0.6644], ["O", 0.9195, 0.8285, 0.9072], ["O", 0.1534, 0.3635, 0.8239], ["B", 0.5958, 0.0585, 0.6791], ["O", 0.5534, 0.1956, 0.9239], ["O", 0.9366, 0.9821, 0.9594], ["O", 0.2894, 0.6508, 0.809], ["O", 0.2955, 0.5315, 0.6963], ["O", 0.7959, 0.691, 0.9593], ["O", 0.2498, 0.9769, 0.9089], ["O", 0.4284, 0.6933, 0.8688], ["Ta", 0.8049, 0.8388, 0.9377], ["O", 0.6314, 0.8101, 0.9628], ["O", 0.7535, 0.941, 0.7474], ["Ta", 0.7154, 0.4749, 0.8419], ["B", 0.9661, 0.5485, 0.6762], ["Ta", 0.0848, 0.8462, 0.8925], ["B", 0.8611, 0.3486, 0.9501], ["Ta", 0.9773, 0.8181, 0.6783], ["O", 0.295, 0.599, 0.759], ["Ta", 0.3947, 0.0165, 0.7741], ["O", 0.0578, 0.1908, 0.9083], ["O", 0.5475, 0.4031, 0.8652], ["O", 0.0017, 0.6677, 0.6917], ["Ta", 0.8247, 0.6099, 0.7705], ["O", 0.8661, 0.424, 0.6933], ["O", 0.929, 0.3204, 0.8627], ["B", 0.5021, 0.7102, 0.9511], ["O", 0.8723, 0.0636, 0.701], ["O", 0.1177, 0.2915, 0.7619], ["O", 0.3152, 0.1334, 0.653], ["O", 0.4511, 0.4114, 0.9102], ["B", 0.5181, 0.2181, 0.8178], ["O", 0.039, 0.0044, 0.7441], ["O", 0.1005, 0.8741, 0.8511], ["O", 0.5935, 0.0869, 0.7783], ["B", 0.3141, 0.6923, 0.7807], ["O", 0.943, 0.0814, 0.7872], ["O", 0.0807, 0.4123, 0.9155], ["O", 0.3161, 0.2823, 0.7902]]}, "structure_after_r2scan": {"lattice_angstrom": [[9.567, 5.524, 0.0], [-9.567, 5.524, 0.0], [0.0, 0.0, 45.824]], "sites_fractional": [["Ga", 0.0024, 0.5038, 0.6121], ["Ga", 0.1705, 0.8386, 0.6104], ["Ga", 0.001, 0.9988, 0.6106], ["Ga", 0.1713, 0.3354, 0.6104], ["Ga", 0.3353, 0.6699, 0.6104], ["Ga", 0.3346, 0.1631, 0.6135], ["Ga", 0.5007, 0.4981, 0.6113], ["Ga", 0.6656, 0.8302, 0.6157], ["Ga", 0.507, 0.0028, 0.6138], ["Ga", 0.6725, 0.3349, 0.6138], ["Ga", 0.8368, 0.6697, 0.6098], ["Ga", 0.8388, 0.1703, 0.6115], ["N", 0.1683, 0.6701, 0.5981], ["N", 0.3416, 0.0017, 0.5981], ["N", 0.1697, 0.1657, 0.5978], ["N", 0.3357, 0.5015, 0.5973], ["N", 0.5058, 0.8371, 0.5987], ["N", 0.5026, 0.3309, 0.5999], ["N", 0.6671, 0.6672, 0.5985], ["N", 0.8312, 0.9974, 0.5993], ["N", 0.6722, 0.17, 0.5988], ["N", 0.8351, 0.5011, 0.5981], ["N", 0.0036, 0.8367, 0.5963], ["N", 0.0043, 0.3382, 0.5979], ["Ga", 0.1667, 0.6671, 0.5555], ["Ga", 0.3353, 0.0006, 0.5558], ["Ga", 0.1675, 0.1663, 0.5555], ["Ga", 0.3336, 0.5002, 0.5552], ["Ga", 0.5019, 0.8349, 0.5562], ["Ga", 0.5004, 0.3325, 0.5564], ["Ga", 0.6665, 0.6676, 0.5559], ["Ga", 0.8319, 0.9987, 0.5562], ["Ga", 0.667, 0.167, 0.5561], ["Ga", 0.8333, 0.4996, 0.5557], ["Ga", 0.0006, 0.8341, 0.5546], ["Ga", 0.0005, 0.3342, 0.5555], ["N", 0.0, 0.5, 0.5416], ["N", 0.1667, 0.8333, 0.5416], ["N", 0.0, 0.0, 0.5416], ["N", 0.1667, 0.3333, 0.5416], ["N", 0.3333, 0.6667, 0.5416], ["N", 0.3333, 0.1667, 0.5416], ["N", 0.5, 0.5, 0.5416], ["N", 0.6667, 0.8333, 0.5416], ["N", 0.5, 0.0, 0.5416], ["N", 0.6667, 0.3333, 0.5416], ["N", 0.8333, 0.6667, 0.5416], ["N", 0.8333, 0.1667, 0.5416], ["Ga", 0.0, 0.5, 0.4989], ["Ga", 0.1667, 0.8333, 0.4989], ["Ga", 0.0, 0.0, 0.4989], ["Ga", 0.1667, 0.3333, 0.4989], ["Ga", 0.3333, 0.6667, 0.4989], ["Ga", 0.3333, 0.1667, 0.4989], ["Ga", 0.5, 0.5, 0.4989], ["Ga", 0.6667, 0.8333, 0.4989], ["Ga", 0.5, 0.0, 0.4989], ["Ga", 0.6667, 0.3333, 0.4989], ["Ga", 0.8333, 0.6667, 0.4989], ["Ga", 0.8333, 0.1667, 0.4989], ["N", 0.1667, 0.6667, 0.485], ["N", 0.3333, 1.0, 0.485], ["N", 0.1667, 0.1667, 0.485], ["N", 0.3333, 0.5, 0.485], ["N", 0.5, 0.8333, 0.485], ["N", 0.5, 0.3333, 0.485], ["N", 0.6667, 0.6667, 0.485], ["N", 0.8333, 1.0, 0.485], ["N", 0.6667, 0.1667, 0.485], ["N", 0.8333, 0.5, 0.485], ["N", 0.0, 0.8333, 0.485], ["N", 1.0, 0.3333, 0.485], ["Ga", 0.1667, 0.6667, 0.4423], ["Ga", 0.3333, 1.0, 0.4423], ["Ga", 0.1667, 0.1667, 0.4423], ["Ga", 0.3333, 0.5, 0.4423], ["Ga", 0.5, 0.8333, 0.4423], ["Ga", 0.5, 0.3333, 0.4423], ["Ga", 0.6667, 0.6667, 0.4423], ["Ga", 0.8333, 1.0, 0.4423], ["Ga", 0.6667, 0.1667, 0.4423], ["Ga", 0.8333, 0.5, 0.4423], ["Ga", 0.0, 0.8333, 0.4423], ["Ga", 1.0, 0.3333, 0.4423], ["N", 0.0, 0.5, 0.4283], ["N", 0.1667, 0.8333, 0.4283], ["N", 0.0, 0.0, 0.4283], ["N", 0.1667, 0.3333, 0.4283], ["N", 0.3333, 0.6667, 0.4283], ["N", 0.3333, 0.1667, 0.4283], ["N", 0.5, 0.5, 0.4283], ["N", 0.6667, 0.8333, 0.4283], ["N", 0.5, 0.0, 0.4283], ["N", 0.6667, 0.3333, 0.4283], ["N", 0.8333, 0.6667, 0.4283], ["N", 0.8333, 0.1667, 0.4283], ["Ga", 0.0, 0.5, 0.3856], ["Ga", 0.1667, 0.8333, 0.3856], ["Ga", 0.0, 0.0, 0.3856], ["Ga", 0.1667, 0.3333, 0.3856], ["Ga", 0.3333, 0.6667, 0.3856], ["Ga", 0.3333, 0.1667, 0.3856], ["Ga", 0.5, 0.5, 0.3856], ["Ga", 0.6667, 0.8333, 0.3856], ["Ga", 0.5, 0.0, 0.3856], ["Ga", 0.6667, 0.3333, 0.3856], ["Ga", 0.8333, 0.6667, 0.3856], ["Ga", 0.8333, 0.1667, 0.3856], ["N", 0.1667, 0.6667, 0.3716], ["N", 0.3333, 1.0, 0.3716], ["N", 0.1667, 0.1667, 0.3716], ["N", 0.3333, 0.5, 0.3716], ["N", 0.5, 0.8333, 0.3716], ["N", 0.5, 0.3333, 0.3716], ["N", 0.6667, 0.6667, 0.3716], ["N", 0.8333, 1.0, 0.3716], ["N", 0.6667, 0.1667, 0.3716], ["N", 0.8333, 0.5, 0.3716], ["N", 0.0, 0.8333, 0.3716], ["N", 1.0, 0.3333, 0.3716], ["H", 0.3333, 1.0, 0.3494], ["H", 0.1667, 0.1667, 0.3494], ["H", 0.3333, 0.5, 0.3494], ["H", 0.5, 0.8333, 0.3494], ["H", 0.6667, 0.6667, 0.3494], ["H", 0.6667, 0.1667, 0.3494], ["H", 0.8333, 0.5, 0.3494], ["H", 0.0, 0.8333, 0.3494], ["H", 1.0, 0.3333, 0.3494], ["Ga", 0.9936, 0.4943, 0.9993], ["Ga", 0.1694, 0.8317, 0.9999], ["Ga", 0.994, 0.9986, 0.9992], ["Ga", 0.1619, 0.3301, 0.9954], ["Ga", 0.3332, 0.6656, 0.0008], ["Ga", 0.3389, 0.1654, 0.9991], ["Ga", 0.4928, 0.4946, 0.0], ["Ga", 0.6592, 0.8312, 0.0036], ["Ga", 0.5023, 0.0005, 0.0043], ["Ga", 0.6636, 0.3356, 0.0027], ["Ga", 0.8261, 0.6649, 0.9989], ["Ga", 0.8301, 0.1705, 0.9995], ["N", 0.1626, 0.6616, 0.0129], ["N", 0.3315, 0.9988, 0.015], ["N", 0.1671, 0.1643, 0.0107], ["N", 0.3253, 0.4937, 0.0133], ["N", 0.4953, 0.8309, 0.0167], ["N", 0.4948, 0.3317, 0.0153], ["N", 0.6602, 0.6624, 0.0146], ["N", 0.829, 0.0016, 0.0138], ["N", 0.6671, 0.1705, 0.0158], ["N", 0.8317, 0.5035, 0.0141], ["N", 0.9991, 0.8323, 0.012], ["N", 0.0011, 0.3317, 0.0136], ["Ga", 0.166, 0.6655, 0.0561], ["Ga", 0.3327, 0.0003, 0.0571], ["Ga", 0.1674, 0.1674, 0.0551], ["Ga", 0.3315, 0.4982, 0.0559], ["Ga", 0.499, 0.8325, 0.0582], ["Ga", 0.4988, 0.333, 0.0571], ["Ga", 0.6657, 0.6649, 0.0569], ["Ga", 0.8331, 0.0012, 0.0566], ["Ga", 0.6677, 0.1676, 0.0575], ["Ga", 0.8337, 0.5011, 0.0566], ["Ga", 0.9998, 0.833, 0.0558], ["Ga", 0.0011, 0.3333, 0.0559], ["N", 0.0, 0.5, 0.0706], ["N", 0.1667, 0.8333, 0.0706], ["N", 0.0, 0.0, 0.0706], ["N", 0.1667, 0.3333, 0.0706], ["N", 0.3333, 0.6667, 0.0706], ["N", 0.3333, 0.1667, 0.0706], ["N", 0.5, 0.5, 0.0706], ["N", 0.6667, 0.8333, 0.0706], ["N", 0.5, 0.0, 0.0706], ["N", 0.6667, 0.3333, 0.0706], ["N", 0.8333, 0.6667, 0.0706], ["N", 0.8333, 0.1667, 0.0706], ["Ga", 0.0, 0.5, 0.1134], ["Ga", 0.1667, 0.8333, 0.1134], ["Ga", 0.0, 0.0, 0.1134], ["Ga", 0.1667, 0.3333, 0.1134], ["Ga", 0.3333, 0.6667, 0.1134], ["Ga", 0.3333, 0.1667, 0.1134], ["Ga", 0.5, 0.5, 0.1134], ["Ga", 0.6667, 0.8333, 0.1134], ["Ga", 0.5, 0.0, 0.1134], ["Ga", 0.6667, 0.3333, 0.1134], ["Ga", 0.8333, 0.6667, 0.1134], ["Ga", 0.8333, 0.1667, 0.1134], ["N", 0.1667, 0.6667, 0.1273], ["N", 0.3333, 1.0, 0.1273], ["N", 0.1667, 0.1667, 0.1273], ["N", 0.3333, 0.5, 0.1273], ["N", 0.5, 0.8333, 0.1273], ["N", 0.5, 0.3333, 0.1273], ["N", 0.6667, 0.6667, 0.1273], ["N", 0.8333, 1.0, 0.1273], ["N", 0.6667, 0.1667, 0.1273], ["N", 0.8333, 0.5, 0.1273], ["N", 0.0, 0.8333, 0.1273], ["N", 1.0, 0.3333, 0.1273], ["Ga", 0.1667, 0.6667, 0.17], ["Ga", 0.3333, 1.0, 0.17], ["Ga", 0.1667, 0.1667, 0.17], ["Ga", 0.3333, 0.5, 0.17], ["Ga", 0.5, 0.8333, 0.17], ["Ga", 0.5, 0.3333, 0.17], ["Ga", 0.6667, 0.6667, 0.17], ["Ga", 0.8333, 1.0, 0.17], ["Ga", 0.6667, 0.1667, 0.17], ["Ga", 0.8333, 0.5, 0.17], ["Ga", 0.0, 0.8333, 0.17], ["Ga", 1.0, 0.3333, 0.17], ["N", 0.0, 0.5, 0.184], ["N", 0.1667, 0.8333, 0.184], ["N", 0.0, 0.0, 0.184], ["N", 0.1667, 0.3333, 0.184], ["N", 0.3333, 0.6667, 0.184], ["N", 0.3333, 0.1667, 0.184], ["N", 0.5, 0.5, 0.184], ["N", 0.6667, 0.8333, 0.184], ["N", 0.5, 0.0, 0.184], ["N", 0.6667, 0.3333, 0.184], ["N", 0.8333, 0.6667, 0.184], ["N", 0.8333, 0.1667, 0.184], ["Ga", 0.0, 0.5, 0.2267], ["Ga", 0.1667, 0.8333, 0.2267], ["Ga", 0.0, 0.0, 0.2267], ["Ga", 0.1667, 0.3333, 0.2267], ["Ga", 0.3333, 0.6667, 0.2267], ["Ga", 0.3333, 0.1667, 0.2267], ["Ga", 0.5, 0.5, 0.2267], ["Ga", 0.6667, 0.8333, 0.2267], ["Ga", 0.5, 0.0, 0.2267], ["Ga", 0.6667, 0.3333, 0.2267], ["Ga", 0.8333, 0.6667, 0.2267], ["Ga", 0.8333, 0.1667, 0.2267], ["N", 0.1667, 0.6667, 0.2407], ["N", 0.3333, 1.0, 0.2407], ["N", 0.1667, 0.1667, 0.2407], ["N", 0.3333, 0.5, 0.2407], ["N", 0.5, 0.8333, 0.2407], ["N", 0.5, 0.3333, 0.2407], ["N", 0.6667, 0.6667, 0.2407], ["N", 0.8333, 1.0, 0.2407], ["N", 0.6667, 0.1667, 0.2407], ["N", 0.8333, 0.5, 0.2407], ["N", 0.0, 0.8333, 0.2407], ["N", 1.0, 0.3333, 0.2407], ["H", 0.3333, 1.0, 0.2629], ["H", 0.1667, 0.1667, 0.2629], ["H", 0.3333, 0.5, 0.2629], ["H", 0.5, 0.8333, 0.2629], ["H", 0.6667, 0.6667, 0.2629], ["H", 0.6667, 0.1667, 0.2629], ["H", 0.8333, 0.5, 0.2629], ["H", 0.0, 0.8333, 0.2629], ["H", 1.0, 0.3333, 0.2629], ["B", 0.4642, 0.4887, 0.9339], ["B", 0.0372, 0.122, 0.8824], ["O", 0.1282, 0.0602, 0.8233], ["O", 0.2026, 0.9496, 0.7685], ["O", 0.8038, 0.1407, 0.8255], ["O", 0.8578, 0.4777, 0.7452], ["O", 0.6867, 0.8418, 0.8538], ["O", 0.5603, 0.323, 0.8089], ["O", 0.6778, 0.1442, 0.8872], ["O", 0.8295, 0.5155, 0.8074], ["Ta", 0.2997, 0.5321, 0.8421], ["Ta", 0.3774, 0.9548, 0.9386], ["O", 0.7388, 0.6375, 0.845], ["O", 0.4541, 0.4454, 0.9616], ["O", 0.0472, 0.4525, 0.7273], ["O", 0.1577, 0.9817, 0.6912], ["O", 0.3965, 0.0744, 0.814], ["O", 0.9467, 0.1083, 0.8602], ["O", 0.6389, 0.796, 0.6565], ["Ta", 0.6571, 0.7293, 0.8206], ["O", 0.6343, 0.4971, 0.7601], ["B", 0.1099, 0.9926, 0.8482], ["O", 0.2209, 0.8417, 0.9607], ["O", 0.8443, 0.1839, 0.7553], ["O", 0.8422, 0.8099, 0.702], ["O", 0.9932, 0.0018, 0.6523], ["Ta", 0.9606, 0.1154, 0.741], ["O", 0.5328, 0.0222, 0.6532], ["O", 0.5928, 0.2052, 0.846], ["Ta", 0.7462, 0.0522, 0.7877], ["B", 0.5326, 0.235, 0.9498], ["O", 0.3501, 0.6754, 0.6499], ["O", 0.8748, 0.1829, 0.6516], ["O", 0.7801, 0.7251, 0.7917], ["O", 0.1329, 0.2961, 0.9556], ["O", 0.8214, 0.2064, 0.9607], ["B", 0.9234, 0.4461, 0.7251], ["O", 0.6338, 0.8631, 0.7982], ["O", 0.1612, 0.8763, 0.6495], ["Ta", 0.5612, 0.8457, 0.8831], ["O", 0.1516, 0.5447, 0.8617], ["O", 0.4798, 0.5755, 0.8198], ["O", 0.9845, 0.7595, 0.7563], ["O", 0.4851, 0.4991, 0.6514], ["Ta", 0.2177, 0.4404, 0.7314], ["O", 0.8111, 0.3294, 0.9198], ["O", 0.5181, 0.9923, 0.965], ["B", 0.4343, 0.4014, 0.8811], ["O", 0.8357, 0.4744, 0.87], ["O", 0.3545, 0.8163, 0.774], ["O", 0.7119, 0.3557, 0.6532], ["Ta", 0.7013, 0.8681, 0.7095], ["O", 0.1074, 0.0494, 0.8755], ["O", 0.867, 0.7064, 0.6485], ["O", 0.0605, 0.6611, 0.9001], ["O", 0.7082, 0.8882, 0.9102], ["Ta", 0.0007, 0.4663, 0.8871], ["B", 0.5957, 0.102, 0.8625], ["B", 0.891, 0.1861, 0.8495], ["O", 0.514, 0.6307, 0.9277], ["O", 0.6422, 0.3362, 0.9632], ["B", 0.7388, 0.3102, 0.6776], ["O", 0.1633, 0.3093, 0.6501], ["O", 0.3962, 0.1487, 0.9593], ["O", 0.9465, 0.4621, 0.9606], ["B", 0.0921, 0.2929, 0.9279], ["O", 0.0128, 0.5228, 0.6518], ["O", 0.3283, 0.4013, 0.8657], ["Ta", 0.1289, 0.2092, 0.8013], ["O", 0.4477, 0.1687, 0.7516], ["O", 0.3633, 0.3813, 0.7378], ["O", 0.0954, 0.2499, 0.7097], ["O", 0.377, 0.6734, 0.962], ["O", 0.6726, 0.1859, 0.6912], ["O", 0.5913, 0.9493, 0.6977], ["Ta", 0.4649, 0.6315, 0.6712], ["B", 0.0718, 0.9005, 0.7569], ["O", 0.5301, 0.9663, 0.856], ["Ta", 0.4585, 0.3347, 0.7639], ["B", 0.6837, 0.2222, 0.9106], ["Ta", 0.0149, 0.1688, 0.6702], ["O", 0.5568, 0.6833, 0.7099], ["O", 0.4403, 0.8681, 0.9118], ["B", 0.2253, 0.0063, 0.6646], ["O", 0.9236, 0.8239, 0.9082], ["O", 0.1455, 0.351, 0.8242], ["B", 0.5963, 0.0514, 0.6792], ["O", 0.5538, 0.1825, 0.923], ["O", 0.9359, 0.9768, 0.9601], ["O", 0.2886, 0.6381, 0.8095], ["O", 0.2999, 0.523, 0.6972], ["O", 0.7963, 0.6842, 0.9597], ["O", 0.2525, 0.9664, 0.9082], ["O", 0.4224, 0.6728, 0.8702], ["Ta", 0.8066, 0.8329, 0.9383], ["O", 0.631, 0.8026, 0.9631], ["O", 0.753, 0.9304, 0.7479], ["Ta", 0.7059, 0.4593, 0.8433], ["B", 0.9672, 0.541, 0.6767], ["Ta", 0.0846, 0.8359, 0.8927], ["B", 0.8604, 0.3343, 0.9497], ["Ta", 0.9807, 0.8117, 0.6786], ["O", 0.2958, 0.5871, 0.7594], ["Ta", 0.3906, 0.0029, 0.7765], ["O", 0.0584, 0.1794, 0.9091], ["O", 0.5412, 0.397, 0.8673], ["O", 0.0053, 0.6613, 0.692], ["Ta", 0.8246, 0.5973, 0.7725], ["O", 0.8657, 0.4178, 0.694], ["O", 0.9237, 0.3058, 0.8629], ["B", 0.5012, 0.7041, 0.9514], ["O", 0.8741, 0.0548, 0.7016], ["O", 0.1183, 0.2806, 0.7624], ["O", 0.3159, 0.1301, 0.653], ["O", 0.4316, 0.3978, 0.9112], ["B", 0.512, 0.1976, 0.822], ["O", 0.0392, 0.9953, 0.7459], ["O", 0.0967, 0.8623, 0.8512], ["O", 0.59, 0.0731, 0.7802], ["B", 0.3135, 0.68, 0.7812], ["O", 0.9402, 0.0714, 0.7884], ["O", 0.0815, 0.4017, 0.9151], ["O", 0.319, 0.2795, 0.7926]]}, "definitions": "The barrier for holes is the channel's valence edge less the insulator's, and that for electrons is the insulator's conduction edge less the channel's. By our own rule, the glass's valence edge passes over one filled level for every 20 anions, which in oxides usually puts it 0.2 to 0.7 eV under the highest, and with nitrogen can put it further. Its conduction edge passes over up to as many empty levels that are spread over fewer than ten atoms.", "run_times": ["r²SCAN and HSE06 on the channel's crystal (4 atoms): 11 s on 16 vCPUs (Intel Xeon).", "melt, quench and vibrations of the glass with PET-MAD, 6 runs (108 atoms): 2,777 to 2,928 s each on 4 vCPUs (AMD EPYC).", "r²SCAN relaxation of the glass in the DFT code, 6 runs (108 atoms): 196 to 463 s each on 16 vCPUs (AMD EPYC).", "levels of the glass in the DFT code, once with HSE06 and twice with dielectric-dependent PBE0, 6 runs (108 atoms): 207 to 938 s each on 16 vCPUs (AMD EPYC).", "melt and quench of the insulator on the channel with PET-MAD, 10 runs (291 atoms): 809 to 2,109 s each on 16 vCPUs (AMD EPYC, Intel Xeon).", "r²SCAN relaxation of the stack in the DFT code, 10 runs (381 atoms): 459 to 954 s each on 16 vCPUs (AMD EPYC, Intel Xeon)."]}